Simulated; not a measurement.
{"formula": "AlCr5Se8", "space_group": "F-43m", "property": "orbital make-up of the electronic states", "method": {"name": "r²SCAN, with Löwdin's projections of the states", "program": "our DFT code", "known_error": "In our tests on 61 crystals, our DFT code and VASP agreed within 0.05 eV on a centre and 1 point on a share nine times in ten, but another choice of orbitals often changes a share by 10 to 60% of itself, and typically moves a centre by 0.1 eV, or by 0.3 for an early metal's d and 0.7 for a metal's p."}, "notes": ["Our DFT code projects the states on free atoms' orbitals, made orthogonal by Löwdin's method, and our own script averages over energy, so counts and shares are approximate.", "A shell's centre is the mean energy of the middle 80% of its filled states, over all its element's atoms, and its marks are the means around their 10% and 90% points. Its count includes its share of the bonds, so a formally empty shell has one too.", "Energies are from the valence-band top, and states are counted down to −17 eV. A shell may have gaps between its marks, so its centre is a mean and needn't be a level. Weight in a distant band can pull a mark far out, and the centre too.", "The shares of the highest filled and the lowest empty state are means over any states that are degenerate with them. Those within 0.3 eV can differ, since a flatter band nearby can outweigh that state.", "The rest of the states lies in shells that aren't named, such as most elements' outer s, or in no orbital, as between the atoms. Most metals' empty p shells aren't projected on, so their neighbours' counts and shares take in part of that weight.", "These states are calculated without spin–orbit coupling, which would split Se 4p.", "The remaining notes are on the crystal's structure and ground state.", "r²SCAN can choose the wrong magnetic order, or give one to a crystal that really has none."], "caution": "The crystal's structure or ground state is in some doubt; see the notes after the results.", "structure": {"cell": {"a": 10.602}, "sites": [["Al", "4a", 0, 0, 0], ["Cr", "4c", 0.25, 0.25, 0.25], ["Cr", "16e", 0.6221, 0.6221, 0.6221], ["Se", "16e", 0.3851, 0.3851, 0.3851], ["Se", "16e", 0.8677, 0.8677, 0.8677]], "relaxed_in": "r²SCAN", "starting_structure": "a calculated one from the Alexandria database"}, "values": {"filled_shells": {"Al 3p": {"electrons_per_atom": 1.6, "centre_eV": null, "lower_mark_eV": null, "upper_mark_eV": -2.4}, "Cr 3d": {"electrons_per_atom": 4.7, "centre_eV": -2.32, "lower_mark_eV": -4.7, "upper_mark_eV": -0.7}, "Se 4p": {"electrons_per_atom": 4.7, "centre_eV": -3.46, "lower_mark_eV": -5.4, "upper_mark_eV": -1.6}}, "shares_within_0.3_eV_of_the_valence_band_top_percent": {"Cr 3d": 65, "Se 4p": 26, "Al 3p": 1, "the rest": 8}, "shares_within_0.3_eV_of_the_conduction_band_bottom_percent": {"Cr 3d": 59, "Se 4p": 22, "Al 3p": 5, "the rest": 15}, "shares_of_the_highest_filled_state_percent": {"Cr 3d": 50, "Se 4p": 40, "the rest": 10}, "shares_of_the_lowest_empty_state_percent": {"Cr 3d": 62, "Se 4p": 14, "Al 3p": 6, "the rest": 18}, "other_spins_edge_below_the_valence_band_top_eV": 1.03, "other_spins_edge_above_the_conduction_band_bottom_eV": 0.11, "top_and_bottom_have_opposite_spins": false}, "ground_state": {"method": "r²SCAN", "program": "our DFT code", "energy_above_hull_meV_per_atom": 0, "magnetic_order": "ferromagnetic"}, "notes_on_the_results": {"notes": ["Part of Al 3p lies far down, among the s bands, which pull its lower mark down to −13.7 eV, and can pull its centre too, which comes out at −6.94 eV, so neither is given as a value.", "The remaining notes are on the crystal's structure and ground state.", "Without a U, the gap in r²SCAN of a compound with moments on an open d shell can be several times too narrow."]}, "run_times": {"this_property": ["Our DFT code, r²SCAN single point with density of states (14 atoms, 5×5×5 k-mesh, 9×9×9 k-mesh for the density of states, spin-polarised): 41 s on 16 vCPUs (AMD EPYC)."]}}